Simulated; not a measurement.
{"formula": "TiCoSb", "space_group": "F-43m", "property": "point defect", "of": {"defect": "Ti vacancy"}, "method": {"name": "r²SCAN supercell at one k-point, searched from several starting structures in PBEsol, corrected for its size, and set against HSE06's band edges", "program": "VASP 6.6.1, with our DFT code for the band edges and the permittivity, and pydefect 0.10.1 for the correction", "known_error": "This sort of defect wasn't checked systematically, but donors' levels deeper than 0.1 eV were 0.4 eV from measured ones on average, and anion vacancies' 0.6 eV; formation energies were 0.5 eV off for Schottky and Frenkel pairs, nearly all in halides, and a like calculation of neutral oxygen vacancies was 0.8 eV off."}, "notes": ["The remaining notes are on the crystal's structure and ground state.", "The gap in r²SCAN is typically 20 to 30% too narrow, by our tests."], "caution": "Some of these results are doubtful; see the notes after them.", "structure": {"cell": {"a": 5.853}, "sites": [["Ti", "4a", 0, 0, 0], ["Co", "4c", 0.25, 0.25, 0.25], ["Sb", "4b", 0.5, 0.5, 0.5]], "relaxed_in": "r²SCAN", "starting_structure": "a calculated one from the Materials Project"}, "values": {"host_band_gap_eV": 1.41, "stable_charges": null, "transition_levels": [{"charges": "0/-1", "above_valence_band_eV": null, "below_conduction_band_eV": null}, {"charges": "-1/-3", "above_valence_band_eV": 0.95, "below_conduction_band_eV": 0.46}, {"charges": "-3/-4", "above_valence_band_eV": 1.03, "below_conduction_band_eV": 0.38}], "formation_energy_with_fermi_level_at_valence_band_top_eV": {"0": null, "-1": 2.41, "-2": 3.37, "-3": 4.31, "-4": 5.33}, "formation_energy_with_fermi_level_in_mid_gap_eV": 1.71, "growth_for_these_energies": {"favours_the_defect": "most", "chemical_potentials_from_elements_at_0_K_eV": {"Ti": -1.78}, "in_equilibrium_with": ["elemental Co", "solid CoSb₃ from the Materials Project"]}, "opposite_growth": {"chemical_potentials_from_elements_at_0_K_eV": {"Ti": -0.25}, "in_equilibrium_with": ["solid TiCo from the Materials Project", "solid Ti₂Sb from our own calculations"], "adds_to_formation_energy_eV": 1.54}, "unpaired_electrons": {"-1": 3, "-3": 1, "-4": 0}, "capture_of_a_carrier": {"charge_before": -3, "captures": "hole", "zero_phonon_line_eV": 0.94, "relaxation_energy_eV": 0.17, "mean_phonon_energy_meV": 28, "huang_rhys_factor": 6.1, "classical_barrier_to_nonradiative_capture_eV": 0.88, "emission_peak_if_radiative_eV": 0.77, "emission_width_at_300_K_eV": 0.23}}, "ground_state": {"method": "r²SCAN", "program": "our DFT code", "energy_above_hull_meV_per_atom": 0, "magnetic_order": "none"}, "notes_on_the_results": {"notes": ["Charges from +2 to −4 were calculated, in a supercell of 48 atoms whose images lie 10.1 Å apart. There, at one mean-value k-point, away from Γ, VASP relaxed 17 defect structures with PBEsol, and then, with r²SCAN, the best at each charge that the defect held. A relaxation stops, often at its first step in the second functional, once it is predicted to gain under 4 meV more in the first or 8 meV in the second, and that gain is counted. One that runs out of steps may have up to 50 meV left. The size correction (after Kumagai and Oba) uses a static permittivity of 29.", "Aligned by the mean electrostatic potential, HSE06's valence-band top lies 0.24 eV below r²SCAN's, and its conduction-band bottom 0.02 eV below r²SCAN's, whose gap is 1.19 eV with the supercell's settings. These values leave out spin–orbit coupling, which narrows the ground state's gap by 0.02 eV. Unless it is said below, a deep level stays put while those edges move, so its depth changes by that edge's shift.", "The level (0/−1) isn't given: a further hole may well be held like the one before it, but this method can't show how deeply. The level (−1/−3) takes more than one electron at once, but there the charge −2 lies 0.01 eV higher, so near that a negative U isn't shown.", "At a charge of −1, with three unpaired electrons and 74% of the atoms' spin on four Co, its 4 nearest Co (at first 2.53 Å away) move by under 0.05 Å on average, and its 6 nearest Sb (at first 2.93 Å away) move by under 0.05 Å on average. At a charge of +2, its 4 nearest Co (at first 2.53 Å away) move about 0.1 Å inwards, and its 6 nearest Sb (at first 2.93 Å away) move about 0.05 Å outwards. At a charge of −3, with one unpaired electron and 54% of the atoms' spin on one Co, its 4 nearest Co (at first 2.53 Å away) move about 0.1 Å outwards, and its 6 nearest Sb (at first 2.93 Å away) move about 0.05 Å inwards. At a charge of −4, its 4 nearest Co (at first 2.53 Å away) move about 0.2 Å outwards, and its 6 nearest Sb (at first 2.93 Å away) move about 0.1 Å inwards.", "At a charge of −3 the defect can capture a hole from the valence-band top, which frees 0.94 eV. The atoms then move, by 2.0 amu^½ Å in mass-weighted distance, and give 0.17 eV to phonons, so the emission peaks at 0.77 eV. Of that relaxation, 0.02 eV is the correction for the cell's size, mostly for the ions' polarisation beyond it. The motion and its forces are only those within the cell. By the forces that set off that motion, the phonons' mean energy is 28 meV, and so the Huang–Rhys factor is 6.1. That makes the band 0.16 eV wide at half its height in the cold, and 0.23 eV at 300 K. The two states' parabolas cross 0.88 eV up, which is the classical barrier to capture without light. Any error in HSE06's gap passes into these energies. This capture is at the level (−2/−3), 0.94 eV above the valence-band top and 0.47 eV below the conduction-band bottom. That isn't among the levels above, since the state at a charge of −2 misses being stable by 0.01 eV where it comes nearest. In that state, with two unpaired electrons and 70% of the atoms' spin on three Co, its 4 nearest Co (at first 2.53 Å away) move about 0.05 Å outwards, and its 6 nearest Sb (at first 2.93 Å away) move about 0.05 Å inwards. Stiff modes rule the phonons' mean energy, so the Huang–Rhys factor is a lower bound. In our tests in GaN, this method's emission peaks were 0.15 to 0.9 eV too low.", "These further numbers aren't settled. By r²SCAN's own states, at +2, +1, 0, −1, −2, −3 and −4, (0/−1) lies 0.03 eV inside the valence band, and (+2/−1) lies 0.34 eV above the valence-band top.", "Whether a charge more positive than 0 is stable isn't known, since that turns on an energy that this method can't give.", "These numbers aren't settled, and are only for information. The charges that came out stable are +2, −1, −3 and −4. With the Fermi level at the valence-band top, the formation energy came out at 1.39 eV at a charge of +2, 1.84 eV at +1 and 2.39 eV or less at 0. A bound isn't a run's energy, but that of the next charge with a weakly bound carrier added. Counted from the valence-band top, the runs put the level (+2/−1) at 0.34 eV.", "With the Fermi level less than 0.07 eV below the conduction-band bottom its energy is below zero, so it would form until it had pushed the Fermi level back.", "The size correction reaches 1.8 eV, so the energy at a charge of −4 is less sure. Each charge's spin was chosen in PBEsol, at a k-point that splits degenerate levels, so a higher one may be the true one. HSE06 may make the gap of a non-magnetic compound of Co far too wide, as it does pyrite's by over 1 eV, so levels may lie nearer one edge or both than is given. The edges' error also passes into the formation energies of charged states, and of those with a shallow or localised carrier."]}, "run_times": {"this_property": ["Our DFT code, r²SCAN single point (3 atoms, 6×6×6 k-mesh): 4 s on 4 vCPUs (Intel Xeon 6975P-C).", "Our DFT code, HSE06 single point with band energies (3 atoms, 7×7×7 k-mesh, bands at 5 k-points): 44 s on 16 vCPUs (AMD EPYC).", "Our DFT code, r²SCAN single point with band energies (3 atoms, 7×7×7 k-mesh, bands at 4 k-points): 5 s on 4 vCPUs (AMD EPYC).", "Our DFT code, r²SCAN DFPT Γ-point phonons, permittivity and Born charges with their ground state (3 atoms, 7×7×7 k-mesh, further k-points of its own for the field's response): 8 s on 4 vCPUs (AMD EPYC).", "pydefect, finite-size charge corrections, 22 runs: 2 to 3 s each on 4 vCPUs (AMD EPYC), summing to 56 s.", "Its runs, timed or not, include those on the perfect crystal, and any on an element, but not those behind its hull of competing phases."]}}